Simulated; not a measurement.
{"fragment": "cyclo[CH2CH2CH2CHCH]", "formula": "C5H8", "face": "Ni₂Al₃(10-11)", "about": "Part of a network of reactions for the thermal atomic layer deposition of Ni2Al3 on itself. The slab was cut from the crystal at rev-vdW-DF2's lattice (a = 4.023, c = 4.895 Å), and is 8.5 Å thick, with its lowest 56% of atoms held and Al outermost. In rev-vdW-DF2 it had the lowest surface energy of 27 endings of 9 low-index faces that aren't polar, each in its smallest cell, at chemical potentials midway between those of the film's equilibria with its two neighbouring solids. In rev-vdW-DF2's tests of this slab with Cl, CO and an adatom, a finer k-mesh than the energies' moved an energy of adsorption by up to 0.01 eV (0.9%), a wider cell (where the site was the same) by 0.01 eV (0.9%), and more held layers by 0.04 eV (2.9%), where the percentages are of those energies' mean size.", "method": "Plane-wave PAW DFT. rev-vdW-DF2 made the structures and vibrations, from starts that learned potentials proposed, and r²SCAN+rVV10, optB88-vdW and RPBE are single points on those structures. optB88-vdW is close kin to rev-vdW-DF2, so their agreement shows little, and RPBE has no dispersion, so it binds large fragments too weakly. A star marks what is adsorbed. Each fragment is alone in its cell on a clean face, where a film that grows is crowded and rough. Energies are electronic, with no zero-point energy unless they say so. The slab is Al60Ni30, with its lowest 50 atoms held, in a cell of 1.21 nm² by 27.5 Å, with a dipole correction. Its k-mesh is 2×2 shifted for structures and 3×3 for energies, which are extrapolated from a Gaussian smearing of 0.2 eV. Each energy had a search for lower electronic states. rev-vdW-DF2's also tested for a magnet, and the other methods have spin only where it found one. Free molecules and solids were relaxed in rev-vdW-DF2 too, in cells and meshes of their own, and each method has one cutoff for them and the slab. Atoms count as bonded within 1.22 times the sum of their covalent radii plus 0.1 Å, and hollows of different stacking aren't told apart. Wavenumbers are with the slab held still, so by the reduced mass the stretch of a bond to one of its atoms is too low, by up to about half where that atom is much the lighter.", "search": "The learned potential PET-MAD relaxed 112 starts, which were made by docking it at random sites. It then tried 96 changes to the lowest. Another learned potential relaxed 144 more starts. DFT relaxed 4 of the proposed structures.", "known_errors": ["Against 9 binding energies of H, O and small molecules on Ru, Rh and Ir, derived from measurements, the mean absolute error was 0.33 eV (29% of the mean size) in rev-vdW-DF2, 0.49 (43%) in r²SCAN+rVV10, 0.33 (29%) in optB88-vdW and 0.29 (25%) in RPBE. In rev-vdW-DF2, all of them were too strong. RPBE's error is mostly that of NH₃ and two alkanes, which it binds too weakly or not at all. In rev-vdW-DF2, 7 differences between them of over 0.2 eV (0.61 on average) were 25% off, and 100% had the right sign. So rev-vdW-DF2 missed our pass mark (0.2 eV and 25%, with differences under 50% off and 85% right in sign). Trends between faces are barely tested. No measured case had a halogen, a precursor or a large ligand, or was on Mo or a compound.", "A random 75 early fragments were searched again, about three times as hard and from another seed. In rev-vdW-DF2 that found a state over 0.1 eV lower (3% of a mean formation energy) in 6 of them, by at most 0.8 eV. The larger ones among them had had about 50 to 65 starts on PET-MAD, where later ones have 112."], "adsorption_energy_eV": {"reaction": "cyclo[CH2CH2CH2CHCH](g) → cyclo[CH2CH2CH2CHCH]*", "rev-vdW-DF2": -1.64, "r²SCAN+rVV10": -1.71, "optB88-vdW": -1.72, "RPBE": -0.78, "range": "0.94 eV, 64% of their mean size (0.08 eV without RPBE)", "signs": "agree"}, "formation_energy_eV": {"reaction": "5 CH4(g) → cyclo[CH2CH2CH2CHCH]* + 6 H2(g)", "rev-vdW-DF2": 3.17, "r²SCAN+rVV10": 3.72, "optB88-vdW": 3.09, "RPBE": 4.59, "range": "1.50 eV, 41% of their mean size (0.63 eV without RPBE)", "signs": "agree"}, "desorption": {"about": "Whole, by detailed balance with an ideal gas, assuming that every collision sticks with no barrier, on 15 sites a nm². It may react sooner. The adsorbate's atoms vibrate harmonically on a rigid slab, with imaginary modes and those under 50 cm⁻¹ raised to that, which understates the entropy of what is loosely bound.", "°C": [200, 300, 400], "rev-vdW-DF2_zero_point_change_on_adsorbing_eV": -0.01, "free_energy_of_adsorption_at_10_Pa_eV": {"rev-vdW-DF2": [-0.32, -0.04, 0.23], "r²SCAN+rVV10": [-0.39, -0.12, 0.16], "optB88-vdW": [-0.39, -0.12, 0.15], "RPBE": [0.54, 0.81, 1.08]}, "log10_rate_constant_per_s": {"rev-vdW-DF2": [0.6, 3.6, 5.6], "r²SCAN+rVV10": [-0.2, 2.9, 5.1], "optB88-vdW": [-0.2, 2.9, 5.1], "RPBE": [9.7, 11.1, 12.0], "range": [9.9, 8.2, 6.9], "range_without_RPBE": [0.8, 0.7, 0.5]}}, "in_rev-vdW-DF2": {"bonded": "C to 1 Al (×2)", "bonds_to_the_slab_Å": {"C1–Al(s)": [2.03], "C3–Al(s)": [2.03]}, "own_bonds_Å": {"C1–C3": 1.57, "C3–C5": 1.55, "C5–C8": 1.53, "C1–C11": 1.54, "C8–C11": 1.53}, "bader_charge_e": -1.38, "bader_charges_e": {"C1": -0.6, "C3": -0.61, "C5": 0.04, "C8": 0.04, "C11": 0.04}, "work_function_eV": {"clean": 3.87, "with_it": 3.89}, "largest_move_of_a_slab_atom_Å": 0.46, "wavenumbers_cm-1": "51 79 127 176 201 259 388 476 569 660 810 826 856 893 903 931 982 995 1009 1014 1134 1145 1181 1227 1236 1254 1269 1272 1391 1415 1434 2687 2790 2891 2914 2928 2968 2971 2975", "poses_and_their_eV_above_it_on_the_structures_mesh": [["C to 1 Al (×2)", 0.0], ["C to 1 Al (×2)", 0.02], ["C to 1 Al (×2)", 0.1]], "structure_Å": "C1 0.00 0.00 2.16; H2 0.20 0.94 2.69; C3 -1.54 -0.32 2.21; H4 -2.07 0.52 2.70; C5 -1.67 -1.58 3.09; H6 -2.58 -1.58 3.70; H7 -1.72 -2.51 2.47; C8 -0.37 -1.65 3.91; H9 -0.16 -2.65 4.31; H10 -0.43 -0.94 4.76; C11 0.68 -1.15 2.91; H12 0.93 -2.01 2.23; H13 1.64 -0.86 3.37; Al(s) 0.58 0.25 0.23; Al(s) -2.21 -0.47 0.30"}, "run_times": ["a search for a fragment's poses with the learned potential PET-MAD (103 atoms): 683 s on 16 vCPUs (AMD EPYC).", "relaxations with a learned potential, and not DFT (103 atoms): 19 s on one shared H100.", "rev-vdW-DF2 relaxation of a slab, 5 runs (90 to 103 atoms): 31 to 190 s each on 16 vCPUs (AMD EPYC, Intel Xeon).", "rev-vdW-DF2 single point on a slab, with a search for lower electronic states, 3 runs (90 to 103 atoms): 22 to 587 s each on 16 vCPUs (AMD EPYC, Intel Xeon).", "r²SCAN+rVV10 single point on a slab, with a search for lower electronic states, 2 runs (90 to 103 atoms): 131 to 209 s each on 16 vCPUs (AMD EPYC, Intel Xeon).", "optB88-vdW single point on a slab, with a search for lower electronic states, 2 runs (90 to 103 atoms): 59 to 123 s each on 16 vCPUs (AMD EPYC, Intel Xeon).", "RPBE single point on a slab, with a search for lower electronic states, 2 runs (90 to 103 atoms): 86 to 205 s each on 16 vCPUs (Intel Xeon).", "rev-vdW-DF2 force constants of an adsorbate by finite differences in the DFT code, 3 runs (103 atoms): 478 to 1,168 s each on 16 vCPUs (AMD EPYC, Intel Xeon)."]}